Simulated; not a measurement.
{"formula": "Li2MgTl", "space_group": "Fm-3m", "property": "orbital make-up of the electronic states", "method": {"name": "r²SCAN, with Löwdin's projections of the states", "program": "our DFT code", "known_error": "In our tests on 61 crystals, our DFT code and VASP agreed within 0.05 eV on a centre and 1 point on a share nine times in ten, but another choice of orbitals often changes a share by 10 to 60% of itself, and typically moves a centre by 0.1 eV, or by 0.3 for an early metal's d and 0.7 for a metal's p."}, "notes": ["Our DFT code projects the states on free atoms' orbitals, made orthogonal by Löwdin's method, and our own script averages over energy, so counts and shares are approximate.", "A shell's centre is the mean energy of the middle 80% of its filled states, over all its element's atoms, and its marks are the means around their 10% and 90% points. Its count includes its share of the bonds, so a formally empty shell has one too.", "Energies are from the Fermi level, and states are counted down to −17 eV. A shell may have gaps between its marks, so its centre is a mean and needn't be a level. Weight in a distant band can pull a mark far out, and the centre too.", "Densities of states are of both spins, and are converged to about 5%, except beside narrow peaks and in dips. Those at the Fermi level are averaged over about 0.1 eV, so beside a steep edge they take in its tail.", "The rest of the states lies in shells that aren't named, such as most elements' outer s, or in no orbital, as between the atoms. Most metals' empty p shells aren't projected on, so their neighbours' counts and shares take in part of that weight.", "These states are calculated without spin–orbit coupling, which would split Tl 6p.", "The remaining notes are on the crystal's structure and ground state.", "A real form can lie above another if it is made at high pressure or temperature. DFT can also misrank two forms, as r²SCAN puts rutile above anatase, and hcp Co above bcc."], "values": {"filled_shells": {"Tl 6s": {"electrons_per_atom": 1.6, "centre_eV": -6.79, "lower_mark_eV": -7.8, "upper_mark_eV": -3.0}, "Tl 6p": {"electrons_per_atom": 3.4, "centre_eV": -1.79, "lower_mark_eV": -3.6, "upper_mark_eV": -0.4}}, "states_at_the_fermi_level_per_eV_per_atom": 0.29, "mean_states_per_eV_per_atom_in_ranges_from_the_fermi_level": {"−1.5 to 0 eV": 0.36, "−0.3 to 0 eV": 0.31, "0 to 0.3 eV": 0.28, "0 to 1.5 eV": 0.24}, "shares_at_the_fermi_level_percent": {"Tl 6p": 70, "Tl 6s": 3, "the rest": 27}, "states_at_the_fermi_level_per_eV_per_atom_of_its_element": {"Tl 6s": 0.037, "Tl 6p": 0.81}}, "structure": {"cell": {"a": 6.705}, "sites": [["Li", "8c", 0.25, 0.25, 0.25], ["Mg", "4a", 0, 0, 0], ["Tl", "4b", 0.5, 0.5, 0.5]], "relaxed_in": "r²SCAN", "starting_structure": "a measured one from the Crystallography Open Database"}, "ground_state": {"method": "r²SCAN", "program": "our DFT code", "energy_above_hull_meV_per_atom": 33, "magnetic_order": "none"}, "notes_on_the_results": {"notes": ["Within 1.5 eV of the Fermi level the density of states, per eV and atom and averaged over about 0.1 eV, is highest (0.42) at −1.40 eV. It stays above half of that from −2.53 to +0.97 eV, which reaches beyond those 1.5 eV. Within 1.5 eV of the Fermi level it is lowest (0.21) at +1.15 eV.", "The remaining notes are on the crystal's structure and ground state.", "The crystal lies 33 meV per atom above another structure of this formula, one built by analogy with a form of Li₂MgSi, in space group P-43m."]}, "run_times": {"this_property": ["Our DFT code, r²SCAN single point with density of states (4 atoms, 9×9×9 k-mesh, 17×17×17 k-mesh for the density of states): 8 s on 4 vCPUs (AMD EPYC)."]}}